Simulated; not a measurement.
{"formula": "Mn2Fe(CN)6", "space_group": "P-31m", "property": "dielectric response", "method": {"name": "r²SCAN finite displacements for the vibrations and the Born charges, by forces and Berry phases, and HSE06 perturbation theory for the electronic permittivity, at 0 K, in its magnetic order", "program": "dft", "known_error": "In our tests of this method on magnetic insulators in which HSE06 gave a value, most of them with a U, the electronic permittivity was typically 5% from the measured one (12 crystals, whose mean errors reached 10%), and the static one typically 7% (15, many measured at room temperature, whose mean errors reached 21%)."}, "notes": ["Perturbation theory here doesn't take r²SCAN with spin, so the electronic permittivity is HSE06's, on the same structure.", "The indices and the reflectance, at normal incidence, hold well below the gap and above the vibrations, and the polarisability is by Clausius and Mossotti's relation. A single permittivity is a mean over directions, and the single index and the reflectance follow from the mean electronic permittivity. The principal indices are listed lowest first, and the birefringence is their spread.", "Tensors have x along a and y in the plane of a and b, and a Born tensor is that of the atom at its site's listed position, with a row for each direction of the field.", "The listed frequencies are harmonic, at Γ and transverse, with each degenerate set given once. Stability away from Γ wasn't calculated.", "The remaining notes are on the crystal's structure and ground state.", "r²SCAN can choose the wrong magnetic order, or give one to a crystal that really has none."], "caution": "The crystal's structure or ground state is in some doubt; see the notes after the results.", "values": {"static_permittivity": 6.74, "electronic_permittivity": 3.55, "ionic_permittivity": 3.2, "refractive_index": 1.88, "principal_refractive_indices": [1.832, 1.832, 1.981], "birefringence": 0.148, "reflectance_below_the_gap": 0.094, "electronic_polarisability_Å3_per_formula_unit": 21.8, "static_permittivity_tensor": [[6.43, 0, 0], [0, 6.43, 0], [0, 0, 7.38]], "electronic_permittivity_tensor": [[3.36, 0, 0], [0, 3.36, 0], [0, 0, 3.92]], "born_charges_e": [{"site": "Mn", "mean": 2.7, "tensor": [[2.58, 0, 0], [0, 2.58, 0], [0, 0, 2.93]]}, {"site": "Fe", "mean": -3.27, "tensor": [[-3.04, 0, 0], [0, -3.04, 0], [0, 0, -3.73]]}, {"site": "C", "mean": 1.24, "tensor": [[1.76, 0, -1.18], [0, 0.4, 0], [-1.2, 0, 1.57]]}, {"site": "N", "mean": -1.6, "tensor": [[-1.77, 0, 1.34], [0, -1.09, 0], [1.08, 0, -1.93]]}], "infrared_active_frequencies_cm-1": [149, 182, 191, 215, 260, 472, 494, 511, 633, 639, 2048, 2050], "permittivity_that_each_adds": [0.89, 0.21, 0.35, 0.81, 0.56, 0.03, 0.01, 0.0, 0.04, 0.13, 0.08, 0.08], "other_optical_frequencies_cm-1": [123, 125, 184, 209, 211, 250, 327, 375, 393, 497, 512, 523, 547, 550, 2069, 2142], "highest_polar_longitudinal_frequency_cm-1": 2108}, "structure": {"cell": {"a": 5.982, "c": 6.433}, "sites": [["Mn", "2c", "1/3", "2/3", 0], ["Fe", "1b", 0, 0, 0.5], ["C", "6k", 0.2445, 0, 0.3215], ["N", "6k", 0.3826, 0, 0.1916]], "relaxed_in": "r²SCAN", "starting_structure": "a calculated one from the Open Quantum Materials Database"}, "ground_state": {"method": "r²SCAN", "program": "dft", "energy_above_hull_meV_per_atom": 191, "magnetic_order": "antiferromagnetic"}, "notes_on_the_results": {"notes": ["Of the 3.20 that the ions add to the mean permittivity, 0.89 comes from the vibration at 149 cm⁻¹ (kinetic energy 39% Mn, 32% Fe, 15% N and 13% C), 0.81 from that at 215 cm⁻¹ (46% Mn and 41% N) and 0.56 from that at 260 cm⁻¹ (73% N, 13% C and 13% Mn). The polar vibrations' mean frequency, weighted by what each adds and taken over inverse squares, is 197 cm⁻¹.", "The lowest optical vibration's kinetic energy is 88% Mn, and the highest one's 57% C and 43% N.", "The structure's symmetry forbids piezoelectricity.", "For comparison, the crystal was relaxed again and calculated wholly in PBEsol, with a U of 3.5 eV on Fe and 3.9 eV on Mn. Its volume there is 1.3% larger. That gives a mean electronic permittivity of 3.80 and a static one of 6.95, with the lowest vibration at 117 cm⁻¹. That relaxation, and any run in PBEsol with phonons or Berry phases, count in this record's times, but not in its values.", "The remaining notes are on the crystal's structure and ground state.", "Without a U, the gap in r²SCAN of a compound with moments on an open d shell can be several times too narrow."]}, "run_times": {"this_property": ["r²SCAN finite-difference Γ-point phonons with their ground state (30 atoms, 32 k-points, spin-polarised): 5.0 min on 16 vCPUs (AMD EPYC).", "r²SCAN single point with Berry-phase polarisation (30 atoms, 32 k-points, spin-polarised): 1.8 min on 4 vCPUs (AMD EPYC).", "r²SCAN single point with Berry-phase polarisation, 10 runs (30 atoms, 32 k-points, spin-polarised): 87 s to 2.0 min each on 16 vCPUs (AMD EPYC), summing to 16 min.", "HSE06 single point (30 atoms, 12 k-points, spin-polarised): 46 s on 16 vCPUs (AMD EPYC).", "HSE06 DFPT permittivity and Born charges with their ground state (30 atoms, 12 k-points, spin-polarised): 7.5 min on 32 vCPUs (AMD EPYC).", "PBEsol+U single point (30 atoms, 32 k-points, spin-polarised): 17 s on 4 vCPUs (AMD EPYC).", "PBEsol+U single point (30 atoms, 108 k-points, spin-polarised): 16 s on 16 vCPUs (AMD EPYC).", "PBEsol+U relaxation (30 atoms, 32 k-points, spin-polarised, 6 steps): 19 s on 16 vCPUs (AMD EPYC).", "PBEsol+U single point with band energies, 2 runs (30 atoms, 108 k-points, spin-polarised): 11 s (bands at 22 k-points) and 18 s (bands at 38 k-points) on 16 vCPUs (AMD EPYC).", "PBEsol+U DFPT Γ-point phonons, permittivity and Born charges with their ground state (30 atoms, 32 k-points, spin-polarised): 21 min on 16 vCPUs (AMD EPYC).", "Together these used 16 vCPU-hours."]}}